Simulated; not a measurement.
{"formula": "C17H18O3S", "space_group": "P-1", "property": "orbital make-up of the electronic states", "method": {"name": "r²SCAN+rVV10, with Löwdin's projections of the states", "program": "our DFT code", "known_error": "In our tests on 61 crystals, our DFT code and VASP agreed within 0.05 eV on a centre and 1 point on a share nine times in ten, but another choice of orbitals often changes a share by 10 to 60% of itself, and typically moves a centre by 0.1 eV, or by 0.3 for an early metal's d and 0.7 for a metal's p."}, "notes": ["Our DFT code projects the states on free atoms' orbitals, made orthogonal by Löwdin's method, and our own script averages over energy, so counts and shares are approximate.", "A shell's centre is the mean energy of the middle 80% of its filled states, over all its element's atoms, and its marks are the means around their 10% and 90% points. Its count includes its share of the bonds, so a formally empty shell has one too.", "What a shell has below the lowest energy that is counted, as in the 2s bands of N, O and F, is left out, so its count can be short.", "Energies are from the valence-band top, and states are counted down to −12 eV. A shell may have gaps between its marks, so its centre is a mean and needn't be a level. Weight in a distant band can pull a mark far out, and the centre too.", "The shares of the highest filled and the lowest empty state are means over any states that are degenerate with them. Those within 0.3 eV can differ, since a flatter band nearby can outweigh that state.", "The rest of the states lies in shells that aren't named, such as most elements' outer s, or in no orbital, as between the atoms.", "The remaining notes are on the crystal's structure and ground state.", "In a crystal of molecules, the gap in r²SCAN+rVV10 was typically 35 to 45% narrower than by G₀W₀ in our tests."], "values": {"filled_shells": {"C 2p": {"electrons_per_atom": 2.8, "centre_eV": -4.64, "lower_mark_eV": -9.0, "upper_mark_eV": -1.1}, "H 1s": {"electrons_per_atom": 0.7, "centre_eV": -5.66, "lower_mark_eV": -9.7, "upper_mark_eV": -2.8}, "O 2p": {"electrons_per_atom": 4.5, "centre_eV": -3.53, "lower_mark_eV": -7.5, "upper_mark_eV": -0.6}, "S 3p": {"electrons_per_atom": 2.8, "centre_eV": -4.82, "lower_mark_eV": -8.6, "upper_mark_eV": -0.6}}, "shares_within_0.3_eV_of_the_valence_band_top_percent": {"C 2p": 58, "O 2p": 29, "S 3p": 6, "H 1s": 3, "the rest": 4}, "shares_within_0.3_eV_of_the_conduction_band_bottom_percent": {"C 2p": 82, "S 3p": 5, "O 2p": 2, "H 1s": 1, "the rest": 10}, "shares_of_the_highest_filled_state_percent": {"C 2p": 63, "O 2p": 27, "S 3p": 4, "H 1s": 3, "the rest": 3}, "shares_of_the_lowest_empty_state_percent": {"C 2p": 81, "S 3p": 6, "O 2p": 2, "H 1s": 1, "the rest": 11}}, "structure": {"cell": {"a": 9.588, "b": 9.707, "c": 9.861, "alpha": 110.57, "beta": 105.67, "gamma": 112.33}, "sites": [["C", "2i", 0.0144, 0.2279, 0.1166], ["C", "2i", 0.0961, 0.8854, 0.7323], ["C", "2i", 0.1141, 0.4144, 0.8511], ["C", "2i", 0.121, 0.0037, 0.6779], ["C", "2i", 0.1513, 0.7706, 0.6878], ["C", "2i", 0.1933, 0.5251, 0.0197], ["C", "2i", 0.2041, 0.0095, 0.5831], ["C", "2i", 0.2068, 0.4297, 0.7644], ["C", "2i", 0.236, 0.7783, 0.5929], ["C", "2i", 0.2627, 0.8975, 0.5408], ["C", "2i", 0.3086, 0.6644, 0.5583], ["C", "2i", 0.3657, 0.6521, 0.1036], ["C", "2i", 0.3609, 0.1166, 0.2739], ["C", "2i", 0.3785, 0.5589, 0.8498], ["C", "2i", 0.4219, 0.0797, 0.1489], ["C", "2i", 0.4592, 0.6687, 0.0185], ["C", "2i", 0.4804, 0.7414, 0.7034], ["H", "2i", -0.0202, 0.3148, 0.7857], ["H", "2i", 0.0714, 0.1952, 0.0382], ["H", "2i", 0.1025, 0.7821, 0.9538], ["H", "2i", 0.1043, 0.3591, 0.2216], ["H", "2i", 0.0766, 0.0912, 0.7137], ["H", "2i", 0.1224, 0.5118, 0.0878], ["H", "2i", 0.1331, 0.6778, 0.7286], ["H", "2i", 0.1474, 0.3418, 0.6335], ["H", "2i", 0.2261, 0.1044, 0.5444], ["H", "2i", 0.2197, 0.539, 0.5397], ["H", "2i", 0.247, 0.1229, 0.244], ["H", "2i", 0.3284, 0.9007, 0.4672], ["H", "2i", 0.3495, 0.0618, 0.0321], ["H", "2i", 0.3839, 0.0711, 0.3586], ["H", "2i", 0.4202, 0.6184, 0.4227], ["H", "2i", 0.4274, 0.7355, 0.2354], ["H", "2i", 0.4053, 0.2362, 0.9163], ["H", "2i", 0.4825, 0.0053, 0.1434], ["O", "2i", 0.0218, 0.896, 0.8316], ["O", "2i", 0.3263, 0.639, 0.4153], ["O", "2i", 0.4163, 0.4185, 0.5896], ["S", "2i", 0.492, 0.4135, 0.2507]], "relaxed_in": "r²SCAN+rVV10", "starting_structure": "a measured one from the Crystallography Open Database"}, "ground_state": {"method": "r²SCAN+rVV10", "program": "our DFT code", "energy_above_hull_meV_per_atom": 217, "magnetic_order": "none"}, "notes_on_the_results": {"notes": ["The remaining notes are on the crystal's structure and ground state.", "Its volume ends 6% smaller than in the measured structure from which it began. The calculation leaves out thermal and zero-point expansion."]}, "run_times": {"this_property": ["Our DFT code, r²SCAN+rVV10 single point with density of states (78 atoms, 36 k-points, 7×7×7 k-mesh for the density of states): 3.4 min on 16 vCPUs (AMD EPYC)."]}}